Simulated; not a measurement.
{"formula": "TiNi2Si3", "space_group": "I4/mmm", "property": "plasma frequency and Fermi velocity", "method": {"name": "r²SCAN", "program": "The DFT code and BoltzTraP2 26.3.1", "known_error": "In our tests on 28 metals, its plasma frequencies missed the measured ones by 13% in the median and were mostly too high, most of all in the magnets Fe and FeSn, at 1.7 and 2.6 times the measured."}, "notes": ["BoltzTraP2 interpolated the bands from 335 irreducible k-points. The sums over the Fermi surface are at 300 K, without spin–orbit coupling. The plasma frequency is Drude's, unscreened. All electrons are taken to have one mean free path λ, which isn't calculated. Correlations that make electrons heavier are left out."], "structure": {"cell": {"a": 3.711, "c": 23.155}, "sites": [["Ti", "4e", 0, 0, 0.1494], ["Ni", "4d", 0, 0.5, 0.25], ["Ni", "4e", 0, 0, 0.3992], ["Si", "4e", 0, 0, 0.3055], ["Si", "8g", 0, 0.5, 0.0509]], "relaxed_in": "r²SCAN", "starting_structure": "a calculated one from the Alexandria database"}, "values": {"plasma_frequency_eV": 3.23, "rms_fermi_velocity_1e5_m_per_s": 3.67, "resistivity_times_mean_free_path_1e-16_ohm_m2": 18.6, "lowest_plasma_frequency_eV": 1.98, "highest_plasma_frequency_eV": 3.7, "resistivity_times_mean_free_path_along_best_axis_1e-16_ohm_m2": 14.2, "resistivity_times_mean_free_path_along_worst_axis_1e-16_ohm_m2": 49.2}, "ground_state": {"method": "r²SCAN", "program": "dft", "energy_above_hull_meV_per_atom": 82, "magnetic_order": "none"}, "notes_on_the_results": {"notes": ["The plasma frequency is 3.70 eV in the ab plane and 1.98 along c, with a root mean square of 3.23. On their own k-mesh, these sums have 0.39 states per eV and atom at the Fermi level.", "The resistivity times λ is 14.2 × 10⁻¹⁶ Ω m² in the ab plane and 49.2 along c, with a harmonic mean of 18.6."]}, "run_times": {"this_property": ["r²SCAN single point with band energies (12 atoms, 288 k-points, bands at 63 k-points): 12 s on 4 vCPUs (AMD EPYC).", "r²SCAN single point with band energies, 4 runs (12 atoms, 288 k-points): from 8 s (bands at 132 k-points) to 17 s (bands at 320 k-points) on 16 vCPUs (AMD EPYC), summing to 54 s.", "BoltzTraP2, band interpolation and Boltzmann transport, 3 runs (12 atoms, 5 bands): from 3 s (63 irreducible k-points) to 4 s (335 irreducible k-points) on 4 vCPUs (Intel Xeon), summing to 10 s.", "Together these used 16 vCPU-minutes."]}}